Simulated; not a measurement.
{"material": "amorphous Ti₆₀Ta₄₀ oxide", "nominal_atomic_percent": {"O": 68.75, "Ta": 12.5, "Ti": 18.75}, "how_its_cells_were_made": "The learned potential PET-MAD-S 1.6 cooled 6 melts of about 96 atoms (starting temperature 3900 to 4100 K) at 86 to 90 K/ps, with its pressure corrected to DFT's, to 45% of their starting temperature, and then to 300 K in a few ps. VASP, in r²SCAN+rVV10 without spin, then relaxed each glass's atoms and volume at 0 K. Springs kept the hot anions from pairing. So fast a quench leaves more disorder than a real glass has, and the composition may really crystallise or unmix.", "cell": "Number 6 of 6. One cell's values scatter about the glass's.", "atoms_in_the_cell": {"O": 66, "Ta": 12, "Ti": 18}, "structure": {"method": "A learned potential's quench, last relaxed in r²SCAN+rVV10 by our DFT code.", "cubic_cell_side_angstrom": 10.441, "positions_angstrom": {"O": [[9.47, 0.53, 3.48], [6.51, 0.25, 6.3], [5.29, 7.26, 3.69], [8.35, 7.41, 5.82], [9.76, 6.48, 7.59], [5.14, 3.49, 8.57], [3.85, 6.88, 5.62], [0.72, 1.59, 5.97], [8.75, 0.47, 5.75], [8.71, 7.77, 1.46], [9.78, 0.78, 8.24], [3.34, 2.06, 5.23], [8.01, 2.9, 4.49], [0.52, 3.39, 4.04], [3.8, 4.56, 6.2], [5.8, 2.88, 6.04], [6.31, 5.2, 5.17], [2.92, 4.62, 3.95], [1.48, 7.27, 6.01], [7.22, 2.55, 10.21], [4.32, 9.64, 5.23], [2.6, 7.72, 3.54], [2.39, 2.96, 7.3], [8.65, 9.0, 8.08], [3.29, 8.71, 7.19], [9.23, 3.06, 2.03], [5.11, 4.89, 2.62], [8.69, 0.45, 0.44], [10.24, 6.05, 3.66], [3.44, 6.98, 0.61], [7.73, 2.61, 7.58], [1.16, 4.95, 6.25], [7.41, 5.18, 7.66], [6.67, 9.49, 0.96], [1.29, 5.37, 9.29], [4.19, 9.42, 2.41], [3.68, 6.34, 8.41], [6.16, 8.06, 7.21], [4.36, 0.96, 7.8], [7.03, 0.07, 9.09], [8.94, 5.13, 10.15], [6.09, 7.05, 1.36], [7.57, 7.31, 9.57], [10.17, 8.42, 4.32], [0.82, 1.48, 1.33], [1.12, 6.95, 1.45], [8.1, 5.32, 2.44], [3.43, 4.37, 0.64], [5.52, 1.2, 4.04], [4.69, 9.28, 9.05], [6.31, 5.03, 0.02], [3.2, 1.81, 2.57], [0.85, 9.24, 2.15], [7.08, 9.44, 3.69], [7.33, 1.34, 2.34], [1.99, 10.18, 4.47], [10.29, 3.29, 8.31], [4.87, 1.09, 0.32], [1.71, 0.24, 8.47], [1.09, 4.16, 1.38], [2.58, 2.07, 9.89], [10.05, 8.99, 10.15], [9.05, 4.88, 5.46], [0.26, 9.31, 6.52], [1.51, 7.92, 8.77], [2.77, 9.51, 0.12]], "Ta": [[2.0, 3.54, 5.21], [10.07, 6.65, 5.57], [4.68, 5.58, 4.38], [5.06, 9.61, 7.08], [8.0, 0.76, 7.57], [9.24, 4.18, 3.54], [0.14, 10.39, 4.99], [7.35, 0.75, 4.22], [2.53, 8.49, 1.75], [8.14, 9.05, 10.12], [2.28, 2.67, 1.19], [0.32, 9.36, 8.44]], "Ti": [[10.22, 7.73, 2.55], [7.34, 3.97, 6.03], [2.75, 6.0, 6.87], [7.78, 6.12, 0.85], [10.04, 5.01, 8.72], [4.36, 2.79, 7.07], [4.88, 5.6, 1.02], [0.98, 1.92, 7.82], [5.85, 8.56, 2.54], [2.77, 8.46, 5.19], [1.91, 5.52, 0.52], [3.3, 8.0, 9.04], [7.74, 7.18, 7.53], [3.67, 0.51, 9.59], [6.81, 3.85, 9.06], [3.8, 0.78, 4.02], [6.71, 1.02, 0.63], [9.52, 1.32, 1.78]]}}, "density": {"method": "The volume that VASP's r²SCAN+rVV10 gave after the learned potential's quench.", "known_error": "It was 4% from the measured density (root mean square) in 45 oxide glasses and dense films.", "g_per_cm3": 5.96}, "thermal_conductivity": {"method": "Calculated by the harmonic theory of Allen and Feldman, in r²SCAN+rVV10 without spin, by our plane-wave PAW DFT code. That relaxed the cell's atoms again at its volume, to 0.003 eV/Å, and found its force constants by perturbation theory, at 500 eV and Γ. They were interpolated to 4×4×4 wavevectors, with the long-ranged forces of the Born charges. A mode's diffusivity sums its couplings to the others by the heat flux, and we gave that sum's delta function a Gaussian's standard deviation of 1.3 meV, which is four spacings of the lower half of the modes. The modes have Bose–Einstein statistics, and the structure is frozen at every temperature. Anharmonicity, the long free paths of sound waves, any electrons' heat and a film's interfaces are left out.", "known_error": "It usually reads low, and it failed its check on films. For about 55 bulk oxide glasses at room temperature, it gave a median 0.8 of the measured value, and 0.65 to 1.1 for eight in ten. About a quarter of those were measured as diffusivities, which we multiplied by our own heat capacities. For 19 oxide and nitride films the median was 0.8 too, but that range was 0.5 to 1.6, and it predicted the changes between one laboratory's films no better than assuming none. In–Zn and In–Ga–Zn oxides read 0.45 to 0.75, and no oxide of Hf or Zr could be checked. Other temperatures are nearly unchecked, and the cold values can be much lower still, as Si₃N₄'s was at 100 K.", "at_300_k_w_per_m_k": 0.912, "along_x_y_and_z_at_300_k_w_per_m_k": [0.965, 0.884, 0.886], "by_temperature_w_per_m_k": {"100 K": 0.412, "150 K": 0.595, "200 K": 0.733, "250 K": 0.836, "300 K": 0.912, "400 K": 1.01, "500 K": 1.07, "600 K": 1.1}}, "dielectric_response": {"method": "Perturbation theory in r²SCAN+rVV10 by our DFT code, on a shifted 2×2×2 mesh, with the ions' part from the harmonic modes at Γ. One soft mode can dominate that part in a cell.", "known_error": "These weren't themselves checked against measurements. In 356 oxide cells both constants were a median 2% above those of a method in VASP, whose static constant erred by about 25% against measured oxides. That one was 1.6 to 1.8 times too high for five of nine films with much La or Zr, and only 0.4 to 0.6 of the four highest measured constants, those of Nb₂O₅, SrTa₂O₆, LaLuO₃ and a bismuth borate.", "electronic_dielectric_constant": 5.29, "static_dielectric_constant": 30.3, "mean_born_charges_e": {"O": -2.66, "Ta": 6.52, "Ti": 5.4}}, "run_times": ["r²SCAN+rVV10 relaxation, perturbation theory with a field and Allen–Feldman sums in our DFT code (96 atoms): 485 s on 16 vCPUs (AMD EPYC)."]}